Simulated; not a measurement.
{"step": "CNH2* → NH2* + C*", "face": "ScSi(010)", "about": "Part of a network of reactions for the thermal atomic layer deposition of ScSi on itself. The slab was cut from the crystal at rev-vdW-DF2's lattice (a = 3.975, b = 9.870, c = 3.658 Å), and is 7.6 Å thick, with its lowest 50% of atoms held and Sc and Si outermost. In rev-vdW-DF2 it had the lowest surface energy of 26 endings of 9 low-index faces that aren't polar, each in its smallest cell, at chemical potentials midway between those of the film's equilibria with its two neighbouring solids. In rev-vdW-DF2's tests of this slab with Cl, CO and an adatom, a finer k-mesh than the energies' moved an energy of adsorption by up to 0.01 eV (0.6%), a wider cell (where the site was the same) by 0.007 eV (0.3%), and more held layers by 0.02 eV (1.1%), where the percentages are of those energies' mean size. Its low work function can bring the program's warning of density in the vacuum, but 7.5 Å more vacuum moved the energies of HN(CH₃)₂, CH₃ and Br by at most 0.001 eV (0.1% of their binding).", "method": "Plane-wave PAW DFT in our DFT code. rev-vdW-DF2 made the structures and vibrations, from starts that learned potentials proposed, and r²SCAN+rVV10, optB88-vdW and RPBE are single points on those structures. optB88-vdW is close kin to rev-vdW-DF2, so their agreement shows little, and RPBE has no dispersion, so it binds large fragments too weakly. A star marks what is adsorbed. Each fragment is alone in its cell on a clean face, where a film that grows is crowded and rough. Energies are electronic, with no zero-point energy unless they say so. The slab is Sc32Si32, with its lowest 32 atoms held, in a cell of 1.16 nm² by 22.5 Å, with a dipole correction. Its k-mesh is 2×2 shifted for structures and 3×3 for energies, which are extrapolated from a Gaussian smearing of 0.2 eV. Each energy had a search for lower electronic states. rev-vdW-DF2's also tested for a magnet, and the other methods have spin only where it found one. Wavenumbers are with the slab held still, so by the reduced mass the stretch of a bond to one of its atoms is too low, by up to about half where that atom is much the lighter. Reactants and products are each at their lowest found, and apart, from runs that aren't among those timed here. Atoms count as bonded within 1.22 times the sum of their covalent radii plus 0.1 Å, and hollows of different stacking aren't told apart.", "search": "The learned potential PET-MAD began 18 scans and 40 guesses with the bonds half made, and refined the lowest, which it also tried at 24 other places. Another learned potential climbed from 32 copies of the lowest tops. DFT tried 3 of the lowest paths, and a lower one may exist. Moves between sites and conformers are taken to be faster than the step. One calculator jumped between all these structures, which is the likely cause of any warning on its trajectory's energy.", "known_errors": ["Against 15 barriers of small molecules on Ru, Rh, Ir and NiAl, derived from measurements (three are those of functionals that match molecular beams, one of them RPBE), the mean absolute error was 0.41 eV (46% of the mean size) in rev-vdW-DF2, 0.50 (55%) in r²SCAN+rVV10, 0.35 (39%) in optB88-vdW and 0.16 (18%) in RPBE. On average rev-vdW-DF2 put the 7 from the gas 0.56 eV (77%) too low, the 5 splittings on the surface 0.29 eV (31%) too low and the 3 recombinations 0.28 eV (22%) too high. In rev-vdW-DF2, 29 differences between them of over 0.2 eV (0.87 on average) were 58% off, and 86% had the right sign. So rev-vdW-DF2 missed our pass mark (0.2 eV and 25%, with differences under 50% off and 85% right in sign). RPBE met it. Trends between faces are barely tested. No measured case had a halogen, a precursor or a large ligand, or was on Mo or a silicide.", "A random 162 steps were searched again on PET-MAD alone, about three times as hard and from another seed. In rev-vdW-DF2 its top was over 0.1 eV lower (about 14% of a typical barrier) in 24, and that much higher in 11. Only 10 of the lower ones were converged saddles that lead to the products, and those were at most 0.5 eV lower.", "As a test of the program alone, VASP made r²SCAN+rVV10 single points on the same structures for 1099 steps of smaller fragments without spin. Its barriers differed from our DFT code's by a mean 0.004 eV (0.6% of their mean size), and by at most 0.03."], "outcome": "The top is a saddle that was converged on DFT's forces, with a negative curvature along its mode. DFT relaxations from its two sides gave the structures before and after it. Those could stop at 0.05 eV/Å, so either may be a shelf and no true minimum.", "top_above_the_reactants_eV": {"rev-vdW-DF2": 0.88, "r²SCAN+rVV10": 0.87, "optB88-vdW": 0.78, "RPBE": 0.76, "range": "0.12 eV, 15% of their mean size (0.10 eV without RPBE)"}, "reaction_energy_eV": {"rev-vdW-DF2": -0.86, "r²SCAN+rVV10": -0.96, "optB88-vdW": -0.94, "RPBE": -0.82, "range": "0.14 eV, 16% of their mean size (0.10 eV without RPBE)", "signs": "agree"}, "rates": {"about": "By transition-state theory, at kT/h over the highest in free energy of the top and the two sides, with no tunnelling, diffusion or count of equivalent paths. Where two fragments meet, a constant is per site, and is to be multiplied by both coverages. The adsorbate's atoms vibrate harmonically on a rigid slab, with imaginary modes and those under 50 cm⁻¹ raised to that, which understates the entropy of what is loosely bound.", "°C": [200, 300, 400], "forward": {"rev-vdW-DF2_zero_point_change_to_the_top_eV": -0.11, "rev-vdW-DF2_prefactor_over_the_top_at_300_°C_per_s": "2.6e+13", "log10_rate_constant_per_s": {"rev-vdW-DF2": [5.1, 6.6, 7.7], "r²SCAN+rVV10": [5.2, 6.7, 7.8], "optB88-vdW": [6.1, 7.5, 8.4], "RPBE": [6.4, 7.7, 8.6], "range": [1.3, 1.1, 0.9], "range_without_RPBE": [1.0, 0.9, 0.7]}}, "backward": {"rev-vdW-DF2_zero_point_change_to_the_top_eV": -0.05, "rev-vdW-DF2_prefactor_over_the_top_at_300_°C_per_s": "1.5e+13", "log10_rate_constant_per_s": {"rev-vdW-DF2": [-5.0, -1.7, 0.5], "r²SCAN+rVV10": [-5.9, -2.5, -0.1], "optB88-vdW": [-4.8, -1.6, 0.7], "RPBE": [-3.2, -0.3, 1.8], "range": [2.7, 2.2, 1.9], "range_without_RPBE": [1.1, 0.9, 0.8]}}}, "in_rev-vdW-DF2": {"apart": {"CNH2*": "C to 2 Sc and 2 Si; N to 1 Sc", "C*": "C to 3 Sc and 2 Si", "NH2*": "N to 2 Sc"}, "along_the_path": {"before": {"eV_against_the_top_on_the_structures_mesh": -0.66, "parting_C1–N2_Å": 1.51, "bonded": "C to 3 Sc and 1 Si; N to 1 Sc"}, "top": {"eV_against_the_top_on_the_structures_mesh": 0.0, "parting_C1–N2_Å": 2.15, "bonded": "C to 2 Sc and 1 Si; N to 1 Sc"}, "after": {"eV_against_the_top_on_the_structures_mesh": -1.43, "parting_C1–N2_Å": 3.09, "bonded": "C to 2 Sc and 1 Si; N to 2 Sc"}}, "at_the_top": {"bonds_to_the_slab_Å": {"C1–Si(s)": [1.83], "C1–Sc(s)": [2.27, 2.33], "N2–Sc(s)": [2.16]}, "own_bonds_Å": {"N2–H3": 1.03, "N2–H4": 1.02}, "bader_charge_e": -2.09, "bader_charges_e": {"C1": -1.64, "N2": -1.11, "H3": 0.31, "H4": 0.35}, "work_function_eV": {"clean": 2.93, "with_it": 3.06}, "d_band_centre_of_the_bonded_atoms_when_clean_eV": 1.38, "largest_move_of_a_slab_atom_Å": 0.4, "wavenumbers_cm-1": "420i 110 211 343 391 403 544 589 674 1503 3348 3466", "structure_Å": "C1 0.00 0.00 0.92; N2 -1.72 0.65 2.03; H3 -1.57 1.52 2.56; H4 -1.51 -0.10 2.68; Si(s) -0.36 0.45 -0.82; Sc(s) 2.17 0.43 0.15; Sc(s) -0.11 -2.11 0.09; Sc(s) -2.85 0.40 0.20"}}, "run_times": ["a search for a fragment's poses with the learned potential PET-MAD (68 atoms): 159 s on 16 vCPUs (AMD EPYC).", "a search for a step's saddles with the learned potential PET-MAD (68 atoms): 901 s on 16 vCPUs (AMD EPYC).", "rev-vdW-DF2 search for a saddle and its ends in our DFT code, with the learned potential PET-MAD choosing the steps, 2 runs (68 atoms): 236 to 466 s each on 16 vCPUs (AMD EPYC).", "rev-vdW-DF2 relaxation of a slab in our DFT code (64 atoms): 66 s on 16 vCPUs (Intel Xeon).", "rev-vdW-DF2 single point on a slab in our DFT code, with a search for lower electronic states, 3 runs (64 to 68 atoms): 38 to 395 s each on 16 vCPUs (AMD EPYC, Intel Xeon).", "r²SCAN+rVV10 single point on a slab in our DFT code, with a search for lower electronic states, 2 runs (64 to 68 atoms): 107 to 267 s each on 16 vCPUs (AMD EPYC, Intel Xeon).", "optB88-vdW single point on a slab in our DFT code, with a search for lower electronic states, 2 runs (64 to 68 atoms): 47 to 109 s each on 16 vCPUs (AMD EPYC, Intel Xeon).", "RPBE single point on a slab in our DFT code, with a search for lower electronic states, 2 runs (64 to 68 atoms): 50 to 60 s each on 16 vCPUs (Intel Xeon).", "searches for saddles and their ends with a learned potential, and not DFT (68 atoms): 22 s on one shared H100.", "rev-vdW-DF2 force constants of an adsorbate by finite differences in our DFT code (68 atoms): 625 s on 16 vCPUs (Intel Xeon)."]}